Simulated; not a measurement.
{"subject": "Diffusion of O as an interstitial along the coincidence interface of Si-terminated NiSi2(111) with O-terminated α-quartz SiO2(0001)", "series": ["Interstitials diffusing along the coincidence interface of Si-terminated NiSi2(111) with O-terminated α-quartz SiO2(0001), in which the moving element changes", "Diffusion of O as an interstitial along interfaces of NiSi2 (fluorite), in which the liner or cap changes"], "method": "Plane-wave PAW r²SCAN, at a cutoff of 540 eV, with no spin–orbit coupling, zero-point energy, tunnelling or entropy. The periodic cell has 179 sites and one defect, 10.1 Å from its images. Its size is fixed, as are the atoms at its second interface, 16.6 Å away through the NiSi2 and 10.9 Å on the other side. The perfect crystal's cell has 96 sites, and meshes that are about as dense. A learned potential proposed the defect's forms and the hops between them, some of several atoms at once, from 4.5 Å into the NiSi2, where heights are negative, to 1.0 Å beyond the interface. The guest wasn't tried on the sites of the SiO2 or inside that, where it may lie lower. An optimiser of ours then relaxed on r²SCAN's forces the forms that might be lowest, and the forms and saddles of the lowest routes, aiming at 0.03 eV/Å, on 4 k-points and with a Gaussian smearing of 0.25 eV. Those runs had no spin. For some lesser hop it found only a path that stays under the route's top, and no saddle. Hops in which atoms pass from site to site in a ring round the cell, or that take an antisite about half its width from the rest of the defect, were left out. Each relaxed hop was traced from end to end, in steps that move no atom by more than about 1 Å, so a short one may have no points but its ends and its top. No frequencies were calculated. Each energy is a single point on 24 k-points, with a search for lower electronic states, extrapolated from a smearing of 0.15 eV. There the program solves a few k-points and interpolates to the rest, and the search's trials take a coarser mesh. The other methods are such single points on r²SCAN's deciding structures, on 24 k-points, scaled to their own volume of NiSi2: PBEsol (510 eV, lengths × 1.0007) and RPBE (510 eV, lengths × 1.0174). Lengths, charges and moments are r²SCAN's. A route is a chain of hops that carries O on without end, at least partly along the named direction, and its migration barrier is its highest point over that defect's lowest form. Each migration barrier counts from the lowest state in its own cell, so where the interface binds the mover it can have a higher one than the crystal and still carry more.", "known_errors": "In random cases without a gap, a second search, twice as hard and on another potential, changed the easiest direction's value by 0.03 eV on average (2% of the mean value), and by over 0.1 eV in 4 of 32, and the other direction's by 0.02 eV on average (1% of the mean value), and by over 0.1 eV in 3 of 32. In tests, mostly of metals' grain boundaries, a new search in a cell of about twice the area changed the easiest direction's value by 0.15 eV on average (8% of the mean value), and by over 0.1 eV in 7 of 12, and the other direction's by 0.13 eV on average (6% of the mean value), and by over 0.1 eV in 3 of 11. One ordered boundary or interface at 0 K isn't a real one, which is more disordered and has many routes. ", "lab_check": "This sort missed its lab check, of activation energies along wires' interfaces. Differences between liners or caps were off by 0.39 eV, or 128% of their measured size. Real liners and caps are often amorphous, and ours are crystals.", "clean_interface": {"method": "r²SCAN", "surface_cells_of_wire_and_partner": [7, 4], "angle_between_their_shortest_lattice_vectors_deg": 19.1, "wire_strain_percent": 0, "partner_principal_strains_percent": [2.4, 2.4], "wire_thickness_A": 16.6, "partner_thickness_A": 10.9, "wire_atoms_in_a_full_layer": 21, "wire_atoms_added_at_the_interface": 6, "wires_outer_layers": [{"atoms": 27, "spacing_from_the_partners_first_layer_A": 3.17}], "pairs_across_the_interface": {"Ni-O": {"shortest_A": 3.16}, "Ni-Si": {"shortest_A": 3.82}, "Si-O": {"shortest_A": 1.61, "within_2.12_A": {"pairs_per_nm2": 9.1, "mean_A": 1.64}}, "Si-Si": {"shortest_A": 3.04}}, "a_layer_of_the_wire": "It has 3 planes, over which its values are means. The outermost plane is 1.77 Å from the partner's first layer.", "work_of_separation_J_m2": 5.64, "parted_face": "The faces keep the interface's own arrangement or number of atoms, so they aren't both perfect.", "work_of_adhesion_against_a_perfect_face_J_m2": 4.92, "work_of_parting_one_layer_within_the_wire_J_m2": 2.64, "bonds_that_the_partners_bare_face_formed_A": {"O-O": [1.61, 1.61, 1.61, 1.62]}, "partner": "Every layer of it has distorted, by 0.22 to 0.83 Å.", "found_by": "learned potentials' searches over translations and the number of the wire's formula units, with the lowest forms relaxed in r²SCAN. The orientation and termination were chosen, and the interface was kept sharp.", "antisites": "The clean interface already has Ni on a site of the crystal's Si (4.9 Å from the plane). Sites here are named by their atoms in the clean cell. So a guest or vacancy in such an atom's place is really on the other sublattice, and its binding includes that antisite's removal, while the other element in its place restores the crystal's order."}, "doubts": ["Some of these results are doubtful; see the notes after them."], "in_the_perfect_crystal": [{"defect": "O as an interstitial", "searched": {"PET-MAD": {"starts": 23, "forms": 2, "paths": 24}, "r²SCAN": {"forms": 1, "paths": 3}}, "forms": [{"form": "A", "O": {"neighbours_A": {"Si": [1.67, 1.67], "Ni": [1.9]}, "next_atom_beyond_those_A": 2.6, "Voronoi_volume_A3": 11.4, "Bader_charge_e": -1.66}, "over_the_lowest_form_eV": {"r²SCAN": 0.0}}], "main_hops": [{"hop": 1, "between_forms": ["A", "A"], "atoms_that_move_A": [["Si", 0.81], ["Si", 0.81]], "Si_at_the_top": {"neighbours_A": {"O": [1.63]}, "next_atom_beyond_those_A": 2.22, "Voronoi_volume_A3": 11.8, "Bader_charge_e": 1.18}, "top_over_its_two_ends_eV": {"r²SCAN": [0.53, 0.53]}, "top_over_the_lowest_form_eV": {"r²SCAN": 0.53}}, {"hop": 2, "between_forms": ["A", "A"], "atoms_that_move_A": [["O", 1.56]], "O_at_the_top": {"neighbours_A": {"Si": [1.69, 1.96, 1.97], "Ni": [1.99]}, "next_atom_beyond_those_A": 2.67, "Voronoi_volume_A3": 10.3, "Bader_charge_e": -1.67}, "top_over_its_two_ends_eV": {"r²SCAN": [0.96, 0.96]}, "top_over_the_lowest_form_eV": {"r²SCAN": 0.96}}], "lowest_route_in_any_direction": {"hops_in_a_repeat": 5, "repeat_A": 3.8, "highest_hop": 2, "migration_barrier_eV": {"r²SCAN": 0.96, "PBEsol": 0.74, "RPBE": 0.84}}}], "structures": {"of": "O as an interstitial, at the interface, relaxed in r²SCAN", "cell_A": [[9.52, 3.2978, 0.0], [-7.616, 6.5957, 0.0], [-0.1953, -0.3357, 27.5296]], "interface_at_z_A": 13.76, "symbols": "Si Si Si Si Si Si Si Ni Ni Ni Ni Ni Ni Ni Si Si Si Si Si Si Si Si Si Si Si O O O O O O O O Si Si Si Si Si Si Si Ni Ni Ni Ni Ni Ni Ni Si Si Si Si Si Si Si Si Si Si Si Si Si Si Ni Ni Ni Ni Ni Ni Ni Si Si Si Si Si Si Si Si Si Si Si Si Si Si Ni Ni Ni Ni Ni Ni Ni Si Si Si Si Si Si Si Si Si Si Si Si Si Si Ni Ni Ni Ni Ni Ni Ni Si Si Si Si Si Si Si O O O O O O O O Si Si Si Si O O O O O O O O Si Si Si Si O O O O O O O O Si Si Si Si O O O O O O O O Si Si Si Si O O O O O O O O Ni Si Si Si Si Ni O", "lowest_form_A": [[0.15, 2.38, 25.32], [-0.93, 5.78, 24.53], [3.78, 1.88, 24.68], [2.15, 5.79, 25.29], [0.15, 8.96, 25.32], [5.96, 5.67, 25.54], [-5.51, 5.62, 25.4], [-1.74, 1.22, 26.25], [-3.65, 4.5, 26.31], [2.08, 1.29, 26.14], [0.28, 4.61, 26.12], [-1.82, 7.69, 25.91], [4.02, 4.52, 26.15], [2.06, 7.89, 26.2], [-1.65, 3.48, 26.82], [-3.66, 6.7, 26.82], [2.12, 3.44, 26.84], [0.16, 6.78, 26.8], [5.87, 3.31, 26.74], [3.95, 6.72, 26.77], [0.19, 0.18, 26.76], [-4.75, 6.44, 22.61], [-1.24, 3.28, 22.79], [-0.02, 7.9, 22.6], [3.39, 4.51, 22.95], [3.27, 1.29, 23.21], [-1.68, 4.64, 23.58], [7.64, 2.52, 23.68], [2.84, 5.8, 23.77], [3.87, 3.5, 24.17], [0.03, 6.48, 23.38], [-0.31, 2.35, 23.74], [-5.04, 5.41, 23.82], [2.3, 1.62, 0.86], [0.43, 4.92, 0.85], [-1.54, 8.16, 0.72], [4.2, 4.85, 0.84], [2.29, 8.22, 0.89], [-1.5, 1.62, 0.93], [-3.37, 4.94, 0.96], [0.4, 0.53, 1.7], [-1.46, 3.82, 1.72], [-3.41, 7.13, 1.71], [2.31, 3.81, 1.72], [0.37, 7.12, 1.67], [6.11, 3.76, 1.63], [4.22, 7.08, 1.63], [0.42, 2.71, 2.45], [-1.5, 6.03, 2.43], [4.21, 2.71, 2.43], [2.29, 6.02, 2.39], [0.4, 9.31, 2.4], [6.13, 5.99, 2.38], [-5.32, 6.0, 2.4], [-3.4, 7.13, 4.0], [2.32, 3.83, 4.01], [0.4, 7.15, 3.97], [6.11, 3.83, 3.95], [4.21, 7.13, 3.96], [0.4, 0.54, 4.01], [-1.48, 3.85, 4.01], [-5.31, 6.02, 4.75], [0.42, 2.74, 4.8], [-1.49, 6.05, 4.77], [4.22, 2.73, 4.77], [2.3, 6.05, 4.73], [0.39, 9.35, 4.74], [6.12, 6.04, 4.71], [2.32, 1.6, 5.54], [0.43, 4.96, 5.55], [-1.49, 8.24, 5.55], [4.21, 4.95, 5.47], [2.3, 8.24, 5.5], [-1.52, 1.66, 5.53], [-3.4, 4.93, 5.52], [-1.44, 6.1, 7.1], [4.22, 2.72, 7.09], [2.38, 6.12, 7.13], [0.38, 9.38, 7.08], [6.04, 6.13, 7.13], [-5.3, 5.95, 7.18], [0.41, 2.76, 7.12], [-3.29, 5.02, 7.79], [2.32, 1.63, 7.83], [0.45, 4.98, 7.84], [-1.48, 8.28, 7.87], [4.21, 4.9, 7.71], [2.22, 8.3, 7.76], [-1.54, 1.69, 7.81], [-3.37, 7.16, 8.61], [2.34, 3.85, 8.57], [0.43, 7.19, 8.65], [6.09, 3.88, 8.62], [4.15, 2.77, 11.76], [0.39, 0.56, 8.57], [-1.48, 3.87, 8.56], [0.4, 5.04, 10.19], [-1.46, 8.35, 10.29], [4.18, 5.24, 9.96], [2.49, 8.26, 10.17], [-1.49, 1.63, 10.14], [-3.48, 4.94, 10.18], [2.41, 1.68, 10.2], [-1.49, 3.85, 10.79], [-3.3, 7.15, 10.85], [2.31, 3.95, 10.82], [0.49, 7.28, 10.92], [6.03, 3.97, 10.88], [4.3, 7.42, 11.47], [0.47, 0.59, 10.79], [-1.39, 6.09, 11.7], [3.32, 1.87, 13.76], [2.23, 6.1, 11.7], [8.03, 2.91, 11.71], [6.21, 6.11, 11.73], [4.02, 6.92, 13.62], [0.45, 2.76, 11.54], [4.63, 1.58, 14.68], [0.72, 4.98, 14.43], [-0.29, 0.21, 14.67], [5.11, 6.51, 14.77], [2.29, 2.81, 14.6], [-1.62, 5.92, 15.07], [6.68, 4.26, 14.78], [2.84, 7.72, 14.42], [1.42, 3.89, 15.43], [-2.53, 7.06, 15.75], [5.99, 5.45, 15.65], [2.11, 8.76, 15.42], [-3.83, 6.34, 16.32], [0.28, 3.08, 16.26], [0.79, 8.08, 16.05], [5.03, 4.72, 16.7], [2.39, 4.73, 16.42], [-1.69, 7.8, 16.91], [-2.36, 3.04, 16.36], [-6.41, 5.88, 16.61], [-5.0, 6.02, 17.36], [-1.02, 3.2, 17.24], [-0.18, 8.13, 17.35], [3.62, 4.56, 17.47], [2.48, 0.64, 18.41], [-0.92, 4.66, 17.93], [7.45, 2.98, 18.06], [3.55, 5.69, 18.61], [3.52, 3.08, 18.11], [0.31, 6.99, 18.37], [-1.05, 2.08, 18.39], [-4.61, 4.62, 18.08], [3.01, 1.96, 19.16], [-0.33, 5.67, 19.05], [7.89, 4.08, 19.16], [4.19, 7.04, 19.23], [4.27, 1.56, 20.09], [0.89, 5.02, 19.89], [-0.44, 0.21, 20.08], [-4.24, 3.37, 20.36], [1.76, 2.54, 20.0], [-1.59, 6.1, 19.94], [6.61, 4.44, 20.1], [3.02, 7.96, 19.83], [1.12, 3.74, 20.87], [-2.46, 7.07, 20.89], [5.88, 5.41, 21.18], [2.3, 8.97, 20.85], [-3.46, 6.08, 21.69], [-0.36, 3.45, 21.44], [1.28, 8.05, 21.68], [4.64, 4.72, 21.95], [2.14, 4.0, 22.09], [-1.42, 7.95, 21.78], [-2.61, 2.57, 22.32], [-6.1, 6.45, 21.72], [4.16, 5.07, 12.2], [-0.82, 5.18, 13.87], [7.99, 4.09, 13.79], [-5.27, 6.33, 11.93], [-1.33, 3.06, 13.08], [4.22, 7.23, 8.86], [2.54, 0.45, 13.43]], "top_of_the_easiest_route_A": [[0.15, 2.38, 25.32], [-0.93, 5.78, 24.53], [3.78, 1.88, 24.68], [2.15, 5.79, 25.29], [0.15, 8.96, 25.32], [5.96, 5.67, 25.54], [-5.51, 5.62, 25.4], [-1.74, 1.22, 26.25], [-3.65, 4.5, 26.31], [2.08, 1.29, 26.14], [0.28, 4.61, 26.12], [-1.82, 7.69, 25.91], [4.02, 4.52, 26.15], [2.06, 7.89, 26.2], [-1.65, 3.48, 26.82], [-3.66, 6.7, 26.82], [2.12, 3.44, 26.84], [0.16, 6.78, 26.8], [5.87, 3.31, 26.74], [3.95, 6.72, 26.77], [0.19, 0.18, 26.76], [-4.75, 6.44, 22.61], [-1.24, 3.28, 22.79], [-0.02, 7.9, 22.6], [3.39, 4.51, 22.95], [3.27, 1.29, 23.21], [-1.68, 4.64, 23.58], [7.64, 2.52, 23.68], [2.84, 5.8, 23.77], [3.87, 3.5, 24.17], [0.03, 6.48, 23.38], [-0.31, 2.35, 23.74], [-5.04, 5.41, 23.82], [2.31, 1.56, 0.86], [0.43, 4.86, 0.85], [-1.54, 8.11, 0.72], [4.2, 4.79, 0.84], [2.3, 8.15, 0.9], [-1.5, 1.55, 0.92], [-3.36, 4.87, 0.96], [0.4, 0.46, 1.69], [-1.46, 3.74, 1.71], [-3.41, 7.06, 1.7], [2.31, 3.74, 1.72], [0.38, 7.05, 1.67], [6.11, 3.7, 1.64], [4.22, 7.0, 1.63], [0.42, 2.64, 2.44], [-1.5, 5.95, 2.42], [4.21, 2.64, 2.42], [2.29, 5.95, 2.4], [0.4, 9.23, 2.4], [6.13, 5.91, 2.39], [-5.32, 5.92, 2.39], [-3.4, 7.01, 3.99], [2.32, 3.72, 4.01], [0.4, 7.02, 3.97], [6.12, 3.71, 3.95], [4.21, 7.0, 3.95], [0.4, 0.42, 4.0], [-1.48, 3.72, 4.0], [-5.31, 5.88, 4.73], [0.42, 2.62, 4.78], [-1.49, 5.91, 4.75], [4.23, 2.6, 4.76], [2.3, 5.93, 4.74], [0.4, 9.22, 4.74], [6.12, 5.91, 4.72], [2.32, 1.46, 5.51], [0.43, 4.83, 5.53], [-1.48, 8.1, 5.52], [4.21, 4.82, 5.46], [2.31, 8.11, 5.53], [-1.51, 1.52, 5.52], [-3.4, 4.8, 5.52], [-1.45, 5.89, 7.08], [4.23, 2.53, 7.07], [2.4, 5.95, 7.15], [0.4, 9.19, 7.08], [6.05, 5.93, 7.13], [-5.3, 5.76, 7.15], [0.42, 2.58, 7.1], [-3.31, 4.83, 7.79], [2.32, 1.42, 7.78], [0.45, 4.8, 7.83], [-1.47, 8.06, 7.83], [4.22, 4.69, 7.71], [2.24, 8.13, 7.82], [-1.51, 1.5, 7.8], [-3.37, 6.96, 8.6], [2.34, 3.64, 8.52], [0.44, 6.99, 8.65], [6.11, 3.67, 8.53], [4.21, 2.46, 11.52], [0.4, 0.38, 8.59], [-1.47, 3.69, 8.55], [0.43, 4.8, 10.19], [-1.43, 8.06, 10.22], [4.19, 4.94, 10.0], [2.53, 7.98, 10.22], [-1.48, 1.39, 10.13], [-3.5, 4.65, 10.16], [2.36, 1.46, 10.11], [-1.49, 3.62, 10.78], [-3.35, 6.9, 10.87], [2.3, 3.67, 10.75], [0.52, 7.02, 10.94], [6.05, 3.67, 10.76], [4.34, 7.0, 11.56], [0.47, 0.35, 10.85], [-1.38, 5.84, 11.59], [3.42, 3.37, 13.99], [2.31, 5.85, 11.74], [7.99, 2.7, 11.77], [6.18, 5.72, 11.65], [4.83, 7.39, 13.77], [0.45, 2.55, 11.55], [4.06, 2.3, 15.04], [-0.13, 5.15, 14.86], [-0.09, 0.32, 14.55], [5.04, 6.14, 14.79], [1.82, 3.36, 14.36], [-2.03, 6.9, 14.44], [6.82, 4.1, 14.94], [3.6, 8.2, 14.55], [0.98, 4.13, 15.52], [-2.68, 7.69, 15.67], [5.97, 5.25, 15.75], [2.47, 9.02, 15.42], [-3.62, 6.68, 16.5], [0.14, 3.04, 16.4], [1.2, 8.18, 16.02], [4.89, 4.53, 16.7], [2.15, 4.83, 16.44], [-1.47, 8.21, 16.58], [-2.51, 2.9, 16.55], [-6.25, 6.35, 16.66], [-4.85, 6.23, 17.45], [-1.15, 3.2, 17.38], [0.04, 8.25, 17.17], [3.44, 4.6, 17.43], [2.62, 0.64, 18.68], [-1.09, 4.7, 17.96], [7.68, 3.03, 18.02], [3.5, 5.82, 18.48], [3.32, 3.16, 18.14], [0.27, 6.97, 18.12], [-1.08, 2.17, 18.6], [-4.61, 4.72, 18.0], [2.96, 2.09, 19.29], [-0.42, 5.78, 18.96], [7.92, 4.07, 19.23], [4.22, 7.1, 19.15], [4.24, 1.84, 20.25], [0.77, 5.13, 19.86], [-0.43, 0.22, 20.16], [-4.2, 3.32, 20.23], [1.64, 2.62, 20.03], [-1.66, 6.38, 19.8], [6.58, 4.33, 20.12], [3.07, 7.99, 19.84], [1.06, 3.87, 20.86], [-2.5, 7.22, 20.89], [5.88, 5.39, 21.14], [2.32, 8.96, 20.87], [-3.49, 6.15, 21.62], [-0.39, 3.56, 21.46], [1.28, 8.01, 21.67], [4.63, 4.75, 21.95], [2.13, 4.09, 22.04], [-1.43, 7.98, 21.83], [-2.6, 2.57, 22.26], [-6.12, 6.45, 21.77], [4.13, 4.54, 12.29], [-1.44, 5.51, 13.9], [8.03, 4.04, 13.81], [-5.26, 5.96, 11.68], [-1.56, 3.02, 13.03], [4.22, 6.96, 8.88], [6.77, 7.7, 13.95]]}, "notes_on_the_results": {"doubts": ["For O as an interstitial, at the interface: the host can rebuild around it into a structure that is 0.09 eV lower in r²SCAN, at the relaxations' settings. That was set aside, so its forms here are only metastable, and a route through rebuilt ones might have a lower top.", "For O as an interstitial, at the interface: its lowest form also has Si of the clean cell over 0.7 Å from any site, as when the guest pushes an atom aside or takes its place, or the other material flexes. The relaxed hops of its routes don't pass that form, so its barriers assume equilibrium between the forms, and leaving it may take more.", "The migration barrier in the easiest direction may be too high, as a route that might be lower wasn't finished.", "The migration barrier along [-101] may be too high, as a route that might be lower wasn't finished.", "The migration barrier along [1-21] may be too high, as a route that might be lower wasn't finished."]}, "run_times": ["search for forms and paths on the learned potential PET-MAD (180 atoms): 14,730 s on 16 vCPUs (AMD EPYC).", "r²SCAN relaxations of forms, paths and saddles in the DFT code, 110 runs (97 to 180 atoms): 54 to 12,251 s each on 8 vCPUs (AMD EPYC, AMD EPYC 9755, Intel Xeon, Intel Xeon 6975P-C).", "search for forms and paths on the learned potential PET-MAD, 23 runs (97 to 180 atoms): 2 to 5,618 s each on 8 vCPUs (AMD EPYC, AMD EPYC 9755, Intel Xeon).", "r²SCAN single point, with a search for lower electronic states, in the DFT code, 13 runs (179 to 180 atoms): 611 to 1,541 s each on 16 vCPUs (AMD EPYC, AMD EPYC 9755, Intel Xeon 6975P-C).", "PBEsol stresses of the perfect crystal, for its lattice, in the DFT code (3 atoms): 6 s on 16 vCPUs (AMD EPYC).", "PBEsol single point, with a search for lower electronic states, in the DFT code, 2 runs (180 atoms): 24 to 25 s each on one H100.", "RPBE stresses of the perfect crystal, for its lattice, in the DFT code (3 atoms): 6 s on 16 vCPUs (AMD EPYC).", "RPBE single point, with a search for lower electronic states, in the DFT code, 2 runs (180 atoms): 24 to 26 s each on one H100.", "PBEsol single point, with a search for lower electronic states, in the DFT code (179 atoms): 1,448 s on 16 vCPUs (Intel Xeon).", "RPBE single point, with a search for lower electronic states, in the DFT code (179 atoms): 402 s on 16 vCPUs (Intel Xeon).", "r²SCAN single point, with a search for lower electronic states, in the DFT code, 4 runs (96 to 97 atoms): 395 to 1,298 s each on 8 vCPUs (AMD EPYC, Intel Xeon).", "PBEsol single point, with a search for lower electronic states, in the DFT code, 3 runs (96 to 97 atoms): 288 to 506 s each on 8 vCPUs (AMD EPYC, Intel Xeon).", "RPBE single point, with a search for lower electronic states, in the DFT code, 3 runs (96 to 97 atoms): 302 to 872 s each on 8 vCPUs (AMD EPYC, AMD EPYC 9755, Intel Xeon)."]}